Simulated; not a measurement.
{"formula": "C6H9GdO9", "space_group": "P2_1", "property": "magnetic ordering temperature, exchange couplings and magnons", "method": {"name": "r²SCAN+rVV10 fit to collinear orders' energies, with a classical Monte Carlo", "program": "The DFT code and UppASD 6.0.2", "known_error": "Our tests had too few crystals with such spins to give its error."}, "notes": ["These values belong to the calculated collinear order, which may well not be the real one, and another order would have others.", "The couplings are from the energies of collinear orders, with the relaxed crystal held. 17 runs were made, in cells of up to 100 atoms. The k-meshes have 12 to 27 points.", "The remaining notes are on the crystal's structure and ground state.", "The gap in r²SCAN+rVV10 is typically 20 to 30% too narrow, by our tests.", "r²SCAN+rVV10 can choose the wrong magnetic order, or give one to a crystal that really has none."], "caution": "The crystal's structure or ground state is in some doubt; see the notes after the results.", "values": {"curie_temperature_K": null}, "structure": {"cell": {"a": 8.016, "b": 7.887, "c": 8.386, "beta": 117.45}, "sites": [["Gd", "2a", 0.1587, 0, 0.3149], ["H", "2a", 0.1314, 0.8368, 0.6175], ["H", "2a", 0.1279, 0.7131, 0.966], ["H", "2a", 0.1407, 0.0147, 0.8169], ["H", "2a", 0.2733, 0.4923, 0.6189], ["H", "2a", 0.3495, 0.5571, 0.1739], ["H", "2a", 0.3562, 0.0944, 0.8407], ["H", "2a", 0.3568, 0.4269, 0.0057], ["H", "2a", 0.43, 0.6513, 0.7511], ["H", "2a", 0.4857, 0.8227, 0.3252], ["C", "2a", 0.1154, 0.2075, 0.6301], ["C", "2a", 0.1408, 0.3632, 0.0741], ["C", "2a", 0.2152, 0.0547, 0.7418], ["C", "2a", 0.2632, 0.4942, 0.046], ["C", "2a", 0.404, 0.636, 0.4902], ["C", "2a", 0.4087, 0.5511, 0.6535], ["O", "2a", 0.0364, 0.8775, 0.0197], ["O", "2a", 0.0559, 0.2013, 0.4613], ["O", "2a", 0.0986, 0.3338, 0.7111], ["O", "2a", 0.155, 0.6126, 0.9103], ["O", "2a", 0.2204, 0.249, 0.1876], ["O", "2a", 0.2291, 0.9217, 0.6355], ["O", "2a", 0.2564, 0.7135, 0.3878], ["O", "2a", 0.4408, 0.9329, 0.2667], ["O", "2a", 0.4523, 0.1278, 0.5355]], "relaxed_in": "r²SCAN+rVV10", "starting_structure": "a measured one from the Crystallography Open Database"}, "ground_state": {"method": "r²SCAN+rVV10", "program": "dft", "energy_above_hull_meV_per_atom": 134, "magnetic_order": "ferromagnetic", "kind_of_order_is_decided_in_this_method": false}, "notes_on_the_results": {"notes": ["They are fitted to E = −Σ J e·e over pairs of unit vectors, so a positive J favours parallel spins. There are 7 couplings, out to 8.5 Å, which take in those of longer bonds. The fit misses the energies by 0.00 meV per spin, where those energies span 0.04 meV per spin. The spins are Gd 7.0 μB, by the orders' net moments.", "No coupling reaches 0.01 meV, so its spins are as good as free, and there are no values.", "The remaining notes are on the crystal's structure and ground state.", "The magnetic order is undecided, since the lowest states are too close to rank with confidence.", "The gap depends on the order: in r²SCAN+rVV10 and on the same k-points, another state, with opposed spins and no net moment, has a gap that is 0.06 eV wider."]}, "run_times": {"this_property": ["r²SCAN+rVV10 single point, 17 runs (spin-polarised): from 21 s (50 atoms, 3×3×3 k-mesh) to 65 s (100 atoms, 12 k-points) on 16 vCPUs, summing to 9.7 min."]}}